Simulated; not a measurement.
{"formula": "Ba2Bi2O5", "space_group": "P2_1/c", "property": "a calculation that gave no result", "of": {"calculation": "a search for hops corrected by DFT", "settings": {"ion": "O", "by": "vacancy", "directions": 1}}, "method": {"name": "a search for hops corrected by DFT, for the crystal as relaxed in r²SCAN", "program": "UPET 0.3.1, and the DFT code"}, "notes": ["The remaining notes are on the crystal's structure and ground state.", "With spin–orbit coupling a gap in r²SCAN is usually too narrow, so it needn't be nearer the real one than the gap without."], "caution": "The crystal's structure or ground state is in some doubt; see the notes after the results.", "structure": {"cell": {"a": 7.415, "b": 7.545, "c": 6.166, "beta": 100.36}, "sites": [["Ba", "4e", 0.3662, 0.0758, 0.2245], ["Bi", "4e", 0.1295, 0.6199, 0.2298], ["O", "2a", 0, 0, 0], ["O", "4e", 0.3091, 0.7316, 0.961], ["O", "4e", 0.3139, 0.0875, 0.7569]], "relaxed_in": "r²SCAN", "starting_structure": "a calculated one from the Materials Project"}, "ground_state": {"method": "r²SCAN", "program": "dft", "energy_above_hull_meV_per_atom": 0, "magnetic_order": "none"}, "notes_on_the_results": {"notes": ["No barrier is given for O by vacancies, since DFT moves the vacancy's atoms so far from the learned potential's places that it may be another one. The search ran in the learned potential PET-MAD, in a supercell of 72 atoms that repeats every 11.6 Å, with the crystal's lattice held. The vacancy is made by removing O²⁻, against a uniform background charge. As the potential relaxes it in this supercell, without DFT, the vacancy is lowest at O1. It is 0.22 eV higher at O2 and 0.72 eV higher at O3. In r²SCAN, O1 is the lowest, and O3 is 0.79 eV higher and O2 is 1.31 eV higher. As DFT relaxed O3, an atom moved 1.2 Å, so its energy may be another form's. Energies are counted from the vacancy's lowest form, and the potential's values, in the same supercell, are in brackets. Those come from structures that the potential relaxed and DFT didn't. The vacancy's hops calculated in r²SCAN are one from O3 to O2, of 3.02 Å along ⟨011⟩, with its saddle at 1.13 eV (1.10); one from O3 to O2, of 2.97 Å, at 1.26 eV (1.09). DFT's steps broke off before they had settled the saddle at 1.26 eV, so that energy is only the last step's, and is no result. The potential's own energies, on structures that it relaxed and DFT didn't, give 1.10 eV in this supercell. Taken as they stand, DFT's give a path along c at 1.30 eV. That figure comes from a run that broke down, so it is no result. The potential's own figures are also in doubt, since the vacancy's forms shift against each other by 0.62 eV between supercells of 72 and 288 atoms. Within one search, any second potential only recalculates the energies, with no atom moved, and its figures aren't given here.", "The remaining notes are on the crystal's structure and ground state.", "Learned potentials relaxed some other structures of this formula and put them higher, and DFT didn't calculate them, so one may still be lower.", "Without spin–orbit coupling, a wide gap in r²SCAN of an oxide of Bi is typically within about 10% of the measured edge of absorption."]}, "run_times": {"this_calculation": ["The learned potential PET-MAD, relaxations and nudged elastic bands for a vacancy's hops (71 atoms, at least 8 paths, minima and saddles relaxed again with 287 atoms): 16 min on 16 vCPUs (Intel Xeon).", "The learned potential PET-MAD, finite-difference Hessian to precondition DFT's steps, 5 runs (71 atoms): 48 to 51 s each on 4 vCPUs (AMD EPYC), summing to 4.1 min.", "r²SCAN single point, 30 runs (71 atoms, 1 k-point, charged cell): 42 to 56 s each on 4 vCPUs (AMD EPYC), summing to 23 min.", "Together these used 6.2 vCPU-hours."]}}